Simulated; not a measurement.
{"formula": "Y2UPuO8", "space_group": "Pmmm", "property": "magnetic ground state among collinear orders", "method": {"name": "r²SCAN+U (U = 1 eV on uranium and 1 eV on Pu)", "program": "dft", "known_error": "Our tests don't give its error for the magnetic order of a compound of Np or Pu, and it can choose the wrong order, or give one to a crystal that really has none."}, "notes": ["The moments are spins alone, and a site's is that within a sphere whose radius is about 0.4 of its atom's shortest bond.", "The values with spin–orbit coupling rest on a further run, with no atom moved and the spins started along c. All the others leave it out. A small change in an actinide's spin doesn't show that the coupling matters little.", "The moments on plutonium are the spins alone, without the orbital moment, which opposes the spin and is usually as large or larger. The real moments on plutonium, and their order, may be quite different, or they may vanish.", "In our tests on UO₂, CeO₂ and CeF₃, the gap in r²SCAN+U was about 1 to 3 eV too narrow (against the measured gaps in Chen and Kaltsoyannis, J. Phys. Chem. C 126, 11426, 2022; Lukens et al., Chemical Science, 2023; and Itoh et al., Journal of Luminescence, 2009).", "With spin–orbit coupling a gap in r²SCAN+U is usually too narrow, so it needn't be nearer the real one than the gap without.", "With a U, an order of the f orbitals can distort a crystal far more than it really does."], "caution": "Some of these results are doubtful; see the notes after them.", "values": {"magnetic_order": "ferromagnetic", "kind_of_order_is_decided_in_this_method": false, "net_moment_μB_per_formula_unit": 4.0, "magnetisation_T": 0.31, "site_moments_μB": {"U": 0.04, "Pu": 3.62}, "with_spin_orbit": {"sizes_of_spin_moments_μB": {"Pu": 3.46}, "net_spin_moment_μB_per_formula_unit": 3.85}, "without_it_on_the_same_k_points": {"sizes_of_spin_moments_μB": {"Pu": 3.62}, "net_spin_moment_μB_per_formula_unit": 4.0}, "list_of_orders": [{"order": "parallel spins", "energy_meV_per_magnetic_atom": 0}, {"order": "spins opposed in none of the Pu–Pu pairs at 3.79 Å, all at 5.34 Å and none at 7.51 Å", "energy_meV_per_magnetic_atom": 0.0}, {"order": "spins opposed in none of the Pu–Pu pairs at 3.79 Å, none at 5.34 Å and all at 7.51 Å", "energy_meV_per_magnetic_atom": 0.6}, {"order": "spins opposed in none of the Pu–Pu pairs at 3.79 Å, all at 5.34 Å and all at 7.51 Å", "energy_meV_per_magnetic_atom": 0.7}, {"order": "spins opposed in all of the Pu–Pu pairs at 3.79 Å, all at 5.34 Å and none at 7.51 Å", "energy_meV_per_magnetic_atom": 3.1}]}, "structure": {"cell": {"a": 3.788, "b": 5.344, "c": 7.506}, "sites": [["Y", "2q", 0, 0, 0.2511], ["U", "1f", 0.5, 0.5, 0], ["Pu", "1h", 0.5, 0.5, 0.5], ["O", "2m", 0, 0.268, 0], ["O", "2n", 0, 0.2535, 0.5], ["O", "4v", 0.5, 0.2606, 0.2326]], "relaxed_in": "r²SCAN+U (U = 1 eV on uranium and 1 eV on Pu)", "starting_structure": "a calculated one from the Alexandria database"}, "ground_state": {"method": "r²SCAN+U", "program": "dft", "energy_above_hull_meV_per_atom": 8}, "notes_on_the_results": {"notes": ["By their coarse meshes of k-points, the list's energies can be several meV off.", "The crystal's relaxation began in space group P2/m with 12 atoms in the primitive cell, and ended within 0.03 Å of the higher symmetry of space group Pmmm.", "The magnetic order is undecided, since the lowest states are too close to rank with confidence. One of them has opposed spins and no net moment, and the values are for another.", "This is the lowest state found from nine collinear starts. The list's distances and energies, per Pu, are from rougher runs with fewer k-points, on the structure relaxed from parallel spins. With the two compared states relaxed and with the full k-points, the best other state lies within 0.1 meV per Pu of it. The gap depends on the order: in r²SCAN+U and on the same k-points, another state, with opposed spins and no net moment, has a gap that is 0.10 eV wider. In the rougher runs, an opposed order at +1.7 meV per Pu has a gap in r²SCAN+U that is 0.23 eV wider than parallel spins'. The list leaves out further states, from +1.7 up.", "An order of the f orbitals shifts atoms by up to 0.01 Å, which is averaged out in the structure that is given.", "The electrons with a U may settle in several states, and this is the lowest that a search found in this cell. The orbitals with a U have less symmetry than the starting structure, and the atoms were free to follow. A run that starts from free atoms' orbitals, with high parallel spins, ends instead in another insulating state. That lies 4 meV per atom above the lowest state that a search of the orbitals finds, with both on a starting guess that a learned potential had relaxed and DFT hadn't."]}}